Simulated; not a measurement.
{"property": "core-level binding energies and their shifts (XPS)", "surface": "amorphous InGaZnO₄ with 6.9 OH per nm²", "species": "H2O2 (hydrogen peroxide), adsorbed whole. Its O is near enough to the surface's Ga for a long or partial bond. It donates 2 hydrogen bonds.", "structure_from": "r²SCAN+rVV10 in our DFT code relaxed it, after a search with a learned potential. It's the lowest structure found in which the adsorbate stays whole, and its reactions, which may lead lower, weren't searched for. In that functional it lies at -1.34 eV from the clean slab and the free adsorbate.", "series": ["Core levels after adsorption of oxidants on amorphous InGaZnO₄ with 6.9 OH per nm², changing the oxidant", "Core levels after adsorption of H2O2 on hydroxylated amorphous oxides, changing the oxide"], "slab": "The slab was cut from a glass that the learned potential PET-MAD-S 1.6 quenched from the melt, and that r²SCAN+rVV10 relaxed to zero stress. Its lower part is held, and carries three split water molecules. That potential placed the water, and annealed the slab, and r²SCAN+rVV10 then chose among several forms. Here its cell has 57 O, 12 Zn, 12 In, 12 Ga and 16 H in all, on 1.16 nm², which makes 0.86 of the added species per nm². This is one patch of 1.2 nm² of one glass, whose sites differ from each other and from other patches'. The clean face is metastable, as a rearranged form of a slab of 105 atoms lies about 0.4 eV lower in r²SCAN+rVV10.", "definition": "A binding energy is the energy that takes one electron out of that atom's core shell, with the other electrons relaxed and the nuclei held, as in the main line of an X-ray photoelectron spectrum (XPS). It counts from the clean face's vacuum level, with the substrate's own lines held where they are on the clean face, as spectra are aligned in practice. A measured spectrum counts from the sample's Fermi level, and so lies several eV lower, so it's the distances between the lines here, the substrate's included, that compare with one. A shift is this line less the other, so that a positive one is a higher binding energy. Its initial-state part is the change in the depth of the shell's Kohn–Sham level without a hole, and its final-state part is the rest, which is negative where the hole is better screened. Satellites, multiplets and vibrations are left out.", "method": "Plane-wave PAW DFT in VASP 6.6.1, in r²SCAN, HSE06 and PBEsol, all on that one structure, with a cutoff of 450 eV, real-space projectors, Gaussian smearing of 0.05 eV, the Γ point, and the Coulomb kernel cut off across the vacuum. The PAW files are O, Zn, In_d, Ga_d and H. Each energy is the difference of two self-consistent total energies, with and without the hole (ΔSCF). The hole is spherical and has no spin, and the rest of the core is frozen. The runs have no spin. The electron leaves the slab. Our own classical correction turns the thin slab, with a hole in every cell, into a thick solid with one hole. It treats the hole as a charge in a layered dielectric (after Komsa and Pasquarello, Phys. Rev. Lett. 110, 095505, 2013), whose permittivity is the slab's own answer to a field in r²SCAN. With a hole the bands' fillings are held, with few or no empty bands, so VASP's warnings of too few bands and of their order are expected. The energy is minimised until a step gains under 3 meV, or for at most 16 steps (twice, if those still gain over 30), in PBEsol from the ground state's orbitals, and then in each other functional from the last one's. That aims at the state which grows out of the ground state, though where the hole pulls an empty level down, electrons can drift into it. Charges are Bader's, from critic2, and count the hole's own. They're only a rough guide to a shift, since a hole makes its atom's basin swell, and the border between two atoms of one element moves easily. So a species' gain of Bader electrons overstates what the hole draws from the slab, most of all where its atom is bonded to the surface. A bond here is a distance within about 0.4 Å of the sum of two covalent radii.", "scale": "The calculation gives only differences, so each functional is made to match one measured line of each element, which no shift depends on: O 1s at 539.9 eV in H2O gas (as given by Ozaki et al., 2016); Ga 2p3/2 at 1116.4 eV from the Fermi level in gallium (as given by the X-Ray Data Booklet), with HSE06 made to match r²SCAN on GaMe3 gas instead; In 3d5/2 at 443.9 eV from the Fermi level in indium (as given by the X-Ray Data Booklet), with HSE06 made to match r²SCAN on InMe3 gas instead; Zn 2p3/2 at 1021.8 eV from the Fermi level in zinc (as given by the X-Ray Data Booklet), with HSE06 made to match r²SCAN on ZnMe2 gas instead. ", "known_errors": "Our lab check was on OH, water and small molecules on oxides, half of them on TiO₂. r²SCAN missed 14 measured shifts between two lines of one element in one sample by 0.30 eV on average, or 11% of their mean size (HSE06 by 0.31 eV and PBEsol by 0.29 eV), and by 1.1 at most, and had the right sign in 14 of the 14 of 0.2 eV or more. It missed 4 distances between lines of unlike elements by 0.34 eV on average, or 0.16% (HSE06 by 0.26 eV and PBEsol by 0.53 eV), and by 0.5 at most. That met our own marks. It had no case like this one, with such a species on this sort of substrate, so these values' errors may be larger. The scale of Ga, In and Zn is set in a metallic crystal, and carries over to other materials less well. On such scales r²SCAN's binding energies of gases were off from measurements by -0.1 to +0.1 eV for Sn, -1.2 to -0.3 eV for Ti, -1.1 to -0.3 eV for Cr, +0.3 to +0.4 eV for Fe and +0.2 to +0.9 eV for Co (at most 0.3%), and no other element was tested. A distance between such a line and another element's has that error too, and shifts between like compounds should be surer. On the molecules by which we chose the PAW files, r²SCAN's shifts differed on average from those of all-electron PySCF, whose whole core relaxes, by 0.03 eV for O (2%; 8 molecules; 0.05 eV in the final-state part alone), 0.04 eV for Ga (2%; 4 molecules; 0.29 eV in the final-state part alone), 0.04 eV for In (2%; 3 molecules; 0.08 eV in the final-state part alone) and 0.14 eV for Zn (6%; 3 molecules; 0.29 eV in the final-state part alone). In tests on a few insulators and semiconductors, a line moved by 0.03 eV on average and 0.16 at most with the holes twice as far apart, at the same coverage (21 holes, in PBEsol); by 0.03 eV on average and 0.10 at most with a thicker slab (9 holes, in PBEsol); by 0.01 eV on average and 0.08 at most with a finer k-mesh (15 holes, in PBEsol); by 0.03 eV on average and 0.13 at most with a cutoff of 600 eV and exact projectors (9 holes, in r²SCAN). Between our thin slabs of one compound, the distance of the substrate's own lines from each other varies by up to about 0.4 eV (0.7 in SrTiO₃). No shift of a surface species from a free molecule was checked against measurements, and such a one also has the error of the face's vacuum level. The lines are for this coverage, and include the field of the species in the other cells. In three PBEsol tests outside metals, a quarter of the coverage moved a line by 0.14 to 0.37 eV, or 14 to 27% of the species' change to the vacuum level. A line also depends on its structure: bonds 0.02 Å shorter moved one molecule's Hf 4f by 0.22 eV.", "substrate": {"about": "Its own lines are of a hole on one atom near the clean slab's middle, which is only 5 Å under its outermost atoms, moved by their initial-state shifts to the mean of that element's atoms there.", "binding_energy_eV": {"In 3d5/2": {"r²SCAN": 448.97, "HSE06": 449.05, "PBEsol": 448.82}, "Ga 2p3/2": {"r²SCAN": 1121.72, "HSE06": 1121.84, "PBEsol": 1121.49}, "Zn 2p3/2": {"r²SCAN": 1025.85, "HSE06": 1025.97, "PBEsol": 1025.75}, "O 1s": {"r²SCAN": 534.55, "HSE06": 534.54, "PBEsol": 534.64}}, "standard_deviation_of_those_atoms'_levels_in_r²SCAN_eV": {"In": 0.35, "Ga": 0.36, "Zn": 0.21, "O": 0.43}, "electronic_permittivity_in_the_slab's_middle_in_r²SCAN": 4.0, "change_of_the_vacuum_level_from_the_clean_face's_in_r²SCAN_eV": -0.05}, "lines": [{"line": "O 1s", "atom": "O1", "which_is": "O in H2O2 (which has no bond to the surface), bonded to H and O", "atoms_like_it_with_itself": 2, "bond_lengths_ang": {"H": [1.0], "O": [1.46]}, "hydrogen_bonds": ["donated to O, 1.69 Å from the H"], "height_over_the_clean_face's_outermost_heavy_atom_ang": -1.8, "doubt": "Its energy was slow to settle, probably as electrons drifted into a level that the hole pulls down. So every functional's value may include some or all of that transfer, and a measured line may be split, or lie higher. ", "binding_energy_eV": {"r²SCAN": 537.84, "HSE06": 538.08, "PBEsol": 537.78}, "shifts": [{"from": "the substrate's own line", "eV": {"r²SCAN": 3.29, "HSE06": 3.54, "PBEsol": 3.13}, "initial-state_part_in_r²SCAN_eV": 1.96, "final-state_part_in_r²SCAN_eV": 1.33}, {"from": "free H2O2's O bonded to H and O", "eV": {"r²SCAN": -3.04, "HSE06": -2.81, "PBEsol": -3.19}, "initial-state_part_in_r²SCAN_eV": -0.51, "final-state_part_in_r²SCAN_eV": -2.53}], "in_r²SCAN": {"bader_charge_without_and_with_the_hole_e": [-0.73, -0.45], "species'_gain_of_bader_electrons_with_the_hole": 0.38, "range_of_the_like_atoms'_initial-state_shifts_from_this_one_eV": [0.0, 0.28], "correction_for_the_hole's_images_already_included_eV": 2.52}}], "agreement_of_the_functionals": {"shifts_whose_sign_they_agree_on": 2, "shifts_whose_sign_they_disagree_on": 0, "their_mean_span": "0.40 eV, or 12% of the shifts' mean size"}, "clean_face's_top_atoms'_binding_energies_in_r²SCAN_eV": ["O bonded to H, Ga and In, 2.7 Å deep: 535.99", "O bonded to H, Ga and In, 0.3 Å deep: 537.20", "O bonded to H and Ga, 0.0 Å deep: 536.09", "O bonded to H and Ga, 0.4 Å deep: 536.46", "O bonded to H and 2 Zn, 1.8 Å deep: 536.45", "O bonded to H, In and Zn, 0.5 Å deep: 535.83"], "structure": {"about": "In Å, with z along the outward normal. The atoms with lines are numbered, and the rest of the species and the slab's nearest atoms follow.", "cell_ang": [[10.829, 0.0, 0.0], [0.318, 10.751, 0.0], [0.0, 0.0, 23.0]], "atoms": ["O1 0.00 0.00 0.00", "O 0.53 -1.19 0.66", "H 1.37 -0.80 1.10", "H -0.03 -0.37 -0.93", "O 2.50 -0.05 1.79", "O -0.30 -1.63 -2.02", "H 2.13 0.84 1.95", "H -0.91 -2.50 1.21", "Ga 0.18 -2.95 -0.80", "O -1.03 -3.26 0.62", "O -1.24 1.05 -2.77", "In -2.30 -0.82 -2.42", "Ga 3.94 0.15 0.70", "H -1.32 2.34 0.88", "Zn -0.45 2.37 -1.53", "H -2.72 1.02 -0.46", "O 2.06 -3.34 -0.65", "O -1.70 2.42 0.00", "Zn 1.11 -1.69 -3.40", "O 2.62 -0.53 -2.47", "O 1.46 2.31 -1.53", "O -3.30 0.36 -0.91", "O 4.56 -1.35 -0.14", "Ga 2.59 1.31 -2.59"]}, "run_times": ["the ground state of a slab in VASP, in PBEsol and then r²SCAN and then HSE06, with its answer to a field (109 atoms): 1,488 s on 16 vCPUs (AMD EPYC).", "a core hole of a slab in VASP, in PBEsol and then r²SCAN and then HSE06 (109 atoms): 1,672 s on 16 vCPUs (AMD EPYC)."]}